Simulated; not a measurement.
{"material": "perovskite SrTiO₃ with 1 La for Sr and 1 Al for Ti in 4 formula units, in the lowest arrangement found, as a (111) film at −2% biaxial strain", "wanted": "its permittivity, soft modes and gap, as a capacitor's dielectric", "series": ["perovskite SrTiO₃ with 1 La for Sr and 1 Al for Ti in 4 formula units, in the lowest arrangement found, as a (hkl) film at −2% biaxial strain: the film's plane changes", "perovskite SrTiO₃ with 1 La for Sr and 1 Al for Ti in 4 formula units, in the lowest arrangement found, as a (111) film under biaxial strain: the strain changes"], "method": "Plane-wave PAW DFT in VASP 6.6.1 (a patched build, r10), at 0 K and without spin, in a neutral periodic cell, Sr₃LaTi₃AlO₁₂. It has a cutoff of 600 eV, mostly the GW potentials, a correction for Pulay stress, and 16 k-points, moved a quarter of a step off Γ. The learned potential PET-MAD searched for distortions from 33 shaken starts, and PBEsol relaxed its lowest minimum. As the cell repeats, its added La and Al atoms form endless rows of sites under 4 Å apart. Each functional relaxed the atoms and the lattice itself, and went on downhill wherever a vibration at Γ was unstable, alone or with a strain, whose stiffness was taken from the learned potential. So only distortions with this cell's period were tried. The film is a bulk cell with no surfaces, which can stretch and shear out of its plane. Its strain is counted from the stress-free cell's lattice in the same functional, made cubic at its own volume, and is positive in tension. Force constants are by central differences: along all 57 directions in PBEsol, and along the soft and polar ones (17 in r²SCAN+rVV10 and 14 in the LDA) in the others, with PBEsol's between the rest. Optical permittivities and Born charges are by perturbation theory, which VASP doesn't have for meta-GGAs. So each permittivity that is labelled r²SCAN+rVV10 has that functional's structure and forces, but PBEsol's optical part and Born charges on that structure. For fields of 1 MV/cm, the atoms are relaxed at fixed strain under the field's forces on their zero-field Born charges, with the symmetry that the field leaves. Gaps are on a finer mesh through Γ. A hybrid's is for the r²SCAN+rVV10 structure, as PBEsol's gap there plus the hybrid's change from it on a coarse mesh. The dielectric-dependent hybrid is PBE0 with its share of exact exchange set to 1 over PBEsol's mean optical permittivity there.", "definitions": "Permittivities are relative and at fixed strain, for one domain with classical ions at 0 K, and have no part from moving walls, hopping defects or carriers. a, b and c are the conventional axes of the ideal perovskite structure, as this cell deforms them. Where it shears them, values along a, b and c are along the three perpendicular directions that lie nearest to them. A mean is a third of the trace. A numerical range is for every force constant being 0.1 eV/Å² stiffer or softer, and a permittivity is given as over a value where a direction that carries a dipole is too flat to resolve. The permittivity between two fields is the change in electric displacement over the change in field, each applied to the relaxed cell. An axis's soft mode is the lowest transverse vibration that gives at least a tenth of the ions' permittivity along it, or else the one that gives most. Where several give about a tenth, a slight change in the forces can change which that is. Even with no strain, a film's plane can split equal vibrations, and so their share. A negative frequency is an imaginary one. A polar distortion is one that allows a polarisation which the ions on their ideal sites wouldn't, and may be only a dopant's off-centring. Shifts are from the nearest ideal sites, less the anions' mean shift. Their polarisation has no part from the electrons, and includes that of the atoms that move around a dopant or vacancy, which isn't ferroelectricity. Space groups hold within 0.012 Å, and coordinations are Hoppe's effective ones. A cell's framework is the bonds of the cations on Ti's sites, up to 1.3 times each one's mean length. The cell counts as its phase while it keeps most of the ideal framework's bonds, gains few others, and keeps roughly its shape, so it may be tilted, distorted, or rebuilt around a dopant.", "known_errors": ["Against measurements, where the first method is judged by marks that were set beforehand. In these checks alone, a cell with any polar distortion counts as having a 1/ε of 0, since none of the measured crystals is ferroelectric.", "1/ε of titanates and KTaO₃ at room temperature, in r²SCAN+rVV10, PBEsol and the LDA: 5 values are off by a mean 46%, 61% and 32%, or with signs −43%, −61% and −12% (mark 20%). That misses. Scored again afterwards, with each polar cell's own permittivity: 5 values are off by a mean 36%, 42% and 32%, or with signs −33%, −41% and −12%.", "1/ε of rutile, titanates and BaZrO₃ under 50 K, in r²SCAN+rVV10, PBEsol and the LDA: 6 values are off by a mean 32%, 49% and 31%, or with signs −27%, −49% and −2.7% (mark 20%). That misses.", "1/ε between undoped oxides or their axes, in r²SCAN+rVV10, PBEsol and the LDA: 20 changes are off by 23%, 24% and 26% of their mean size (mark 50%); the sign is right in 20, 20 and 20 of 20 (mark 80%). That passes. Scored again afterwards, with each polar cell's own permittivity: 20 changes are off by 24%, 26% and 26% of their mean size; the sign is right in 20, 19 and 20 of 20.", "1/ε with doping or alloying, in rutile, perovskites and MgO, where Al in rutile has only a sign, in r²SCAN+rVV10, PBEsol and the LDA: 7 changes are off by 132%, 122% and 136% of their mean size (mark 50%); the sign is right in 8, 5 and 7 of 10 (mark 80%). That misses. Scored again afterwards, with each polar cell's own permittivity: 7 changes are off by 62%, 72% and 63% of their mean size; the sign is right in 8, 6 and 7 of 10.", "Whether a crystal, alloy or strained film is ferroelectric when cold, in r²SCAN+rVV10, PBEsol and the LDA: it's right in 17, 15 and 17 of 19 (mark 80%). That passes.", "Anatase's soft mode under strain, with no measurement on strained rutile, in r²SCAN+rVV10, PBEsol and the LDA: 3 changes are off by 113%, 121% and 62% of their mean size (mark 50%); the sign is right in 3, 3 and 3 of 3 (mark 100%). That misses.", "SrTiO₃'s permittivity between ±1 MV/cm at room temperature, from a fit that is probably extrapolated, and which of two directions in rutile a field lowers more, in r²SCAN+rVV10, PBEsol and the LDA: 1 value is off by 39%, 54% and 17%, or with signs 39%, 54% and 17% (mark 30%); the sign is right in 1, 1 and 1 of 1 (mark 100%). That misses.", "Undoped oxides' soft modes at room temperature, in r²SCAN+rVV10, PBEsol and the LDA: 11 values are off by a mean 17%, 27% and 15%, or with signs −14%, −27% and −9% (mark 15%). That misses.", "Lattice constants from rutile to RuO₂, IrO₂ and SnO₂, in r²SCAN+rVV10, PBEsol and the LDA: 6 changes are off by 10%, 17% and 16% of their mean size (mark 20%); the sign is right in 6, 6 and 6 of 6 (mark 100%). That passes.", "Undoped oxides' lattice constants at room temperature, in r²SCAN+rVV10, PBEsol and the LDA: 12 values are off by a mean 0.2%, 0.3% and 1.2%, or with signs −0.2%, −0.3% and −1.2% (mark 0.5%). That passes.", "Undoped oxides' optical permittivity, which for the first method is PBEsol's on its structure, in r²SCAN+rVV10, PBEsol and the LDA: 7 values are off by a mean 15%, 16% and 15%, or with signs 15%, 16% and 15% (mark 10%). That misses.", "Undoped oxides' gaps, mostly optical ones, in HSE06, the dielectric-dependent hybrid, r²SCAN+rVV10, PBEsol and the LDA: 18 values are off by a mean 8%, 6%, 29%, 42% and 40%, or with signs −2.6%, 3.0%, −29%, −42% and −40% (mark 10%); 11 changes are off by 38%, 20%, 38%, 48% and 43% of their mean size (mark 50%); the sign is right in 10, 11, 10, 9 and 10 of 11 (mark 80%). That passes.", "Undoped SrTiO₃ is slightly ferroelectric here in r²SCAN+rVV10 and PBEsol, but not in the LDA, so a change that undoes this can raise its permittivity. The real crystal isn't polar even when cold, because of its ions' quantum motion, which is left out here.", "A ferroelectric cell's permittivity is that of one frozen domain. So a dopant or strain that makes it more polar can lower it here, and yet raise it at room temperature, by bringing the Curie point nearer. No such permittivity has a check against measurements.", "A finer k-mesh moved a soft mode's force constant by up to 0.1 eV/Å² in rutile, anatase and SrTiO₃, which is about 3% of a permittivity of 100, and 30% of one of 1,000. Equivalent axes can differ by as much. Four cases were repeated whole on finer meshes, which moved their gaps by under 1%.", "In the first 63 repeats in Quantum ESPRESSO, with other potentials, PBEsol's 1/ε differed by a median 3%. Soft crystals differed more: KTaO₃'s permittivity was about 330 here and 2,500 there, and BaO's 109 and 75.", "A doped cell is one arrangement, and not an average over them. So the arrangement, and the cell's shape, can decide the sign of a change, and of a trend with the share.", "The learned potential slightly favours polar forms. Of the first 135 cells that were searched again from another seed, two ended lower, by 1 and 4 meV per formula unit. "], "doubts": ["Some of these results are doubtful; see the notes after them."], "static_permittivity_normal_to_the_film": {"r²SCAN+rVV10": 71.4, "PBEsol": 81.4, "LDA": 63.8}, "static_permittivity_along_a_b_c": {"r²SCAN+rVV10": [59.4, 90.9, 45.3], "PBEsol": [67.3, 113, 49.5], "LDA": [55.7, 83.1, 42.8]}, "mean_static_permittivity": {"r²SCAN+rVV10": 65.2, "PBEsol": 76.6, "LDA": 60.5}, "optical_permittivity_along_a_b_c": {"PBEsol on the r²SCAN+rVV10 structure": [5.63, 5.77, 5.7], "PBEsol": [5.61, 5.76, 5.69], "LDA": [5.62, 5.76, 5.7]}, "normal to the film": {"static_permittivity's_numerical_range": {"r²SCAN+rVV10": [68.3, 76.4], "PBEsol": [77.9, 85.9], "LDA": [61.3, 68.3]}, "permittivity_between_fields_of_±1_MV_per_cm": {"r²SCAN+rVV10": 70.1, "PBEsol": 77.4, "LDA": 63.3}, "polarisation_gained_in_each_field_uC_per_cm2": {"r²SCAN+rVV10": [5.96, 6.28], "PBEsol": [6.42, 7.11], "LDA": [5.3, 5.72]}, "energy_stored_in_each_field_J_per_cm3": {"r²SCAN+rVV10": [2.91, 3.13], "PBEsol": [3.07, 3.5], "LDA": [2.59, 2.87]}}, "soft_mode_along_a_b_c_per_cm": {"r²SCAN+rVV10": [178, 121, 191], "PBEsol": [161, 107, 182], "LDA": [181, 146, 192]}, "its_share_of_the_ions'_permittivity": {"r²SCAN+rVV10": [0.27, 0.14, 0.47], "PBEsol": [0.13, 0.31, 0.43], "LDA": [0.37, 0.48, 0.46]}, "the_cell's_lowest_and_highest_optical_vibration_per_cm": {"PBEsol": [58, 838]}, "gap_eV": {"r²SCAN+rVV10": 2.41, "PBEsol": 2.07, "LDA": 2.07, "HSE06": 3.56, "dielectric-dependent hybrid": 3.62}, "dielectric-dependent_hybrid's_share_of_exact_exchange": 0.175, "space_group": {"r²SCAN+rVV10": "P1, with a polar distortion", "PBEsol": "P1, with a polar distortion", "LDA": "P1, with a polar distortion"}, "a_b_c_A": {"r²SCAN+rVV10": [3.819, 3.823, 3.85], "PBEsol": [3.812, 3.82, 3.846], "LDA": [3.778, 3.784, 3.816]}, "angles_deg": {"r²SCAN+rVV10": [88.6, 88.6, 89.0], "PBEsol": [88.5, 88.6, 89.0], "LDA": [88.5, 88.5, 89.0]}, "volume_per_formula_unit_A3": {"r²SCAN+rVV10": 56.16, "PBEsol": 55.97, "LDA": 54.52}, "mean_polar_shift_of_Ti_along_a_b_c_A": {"r²SCAN+rVV10": [0.004, 0.003, -0.006], "PBEsol": [0.006, 0.008, -0.004], "LDA": [0.005, 0.004, -0.005]}, "polarisation_of_the_ions'_shifts_by_formal_charges_uC_per_cm2": {"r²SCAN+rVV10": 1.0, "PBEsol": 2.0, "LDA": 1.5}, "mean_angle_at_the_anions_that_join_octahedra_deg": {"r²SCAN+rVV10": 170.3, "PBEsol": 168.7, "LDA": 168.7}, "as_a_film": {"normal_along_a_b_c": [0.58, 0.58, 0.57], "mean_stress_in_the_plane_GPa": {"r²SCAN+rVV10": -8.8, "PBEsol": -8.1, "LDA": -8.6}, "energy_over_the_stress-free_cell_meV_per_formula_unit": {"r²SCAN+rVV10": 62.3, "PBEsol": 56.5, "LDA": 59.2}}, "what_explains_them_in_r²SCAN+rVV10": {"by_element": {"Sr": {"mean_bond_A": 2.68, "shortest_bond_A": 2.553, "coordination": 11.1, "largest_shift_A": 0.08, "mean_PBEsol_born_charge_along_a_b_c_e": [2.58, 2.53, 2.66]}, "La": {"mean_bond_A": 2.636, "shortest_bond_A": 2.508, "coordination": 10.8, "largest_shift_A": 0.09, "mean_PBEsol_born_charge_along_a_b_c_e": [4.09, 4.4, 4.32]}, "Ti": {"mean_bond_A": 1.933, "shortest_bond_A": 1.908, "coordination": 6.0, "largest_shift_A": 0.03, "mean_PBEsol_born_charge_along_a_b_c_e": [6.33, 6.62, 6.43]}, "Al": {"mean_bond_A": 1.899, "shortest_bond_A": 1.89, "coordination": 6.0, "largest_shift_A": 0.0, "mean_PBEsol_born_charge_along_a_b_c_e": [3.88, 3.83, 3.95]}, "O": {"largest_shift_A": 0.35, "mean_PBEsol_born_charge_along_a_b_c_e": [-2.89, -2.97, -2.96]}}, "framework's_bonds": {"ideal": 24, "lost": 0, "new": 0}, "valence_edge": {"over_the_mean_potential_at_the_oxygen_cores_eV": 122.21, "elements'_shares": {"O": 0.97}}, "conduction_edge": {"over_the_mean_potential_at_the_oxygen_cores_eV": 124.62, "elements'_shares": {"Ti": 0.95}}}, "changes": {"from": "perovskite SrTiO₃ with 1 La for Sr and 1 Al for Ti in 4 formula units, in the lowest arrangement found, as a (111) film at 0% biaxial strain", "1000 over the static permittivity normal to the film": {"r²SCAN+rVV10": 6.1, "PBEsol": 2.4, "LDA": 4.6, "methods_agree_on_the_sign": "yes"}, "1000 over the mean static permittivity": {"r²SCAN+rVV10": 7.7, "PBEsol": 4.2, "LDA": 6.0, "methods_agree_on_the_sign": "yes"}, "the permittivity between fields of ±1 MV/cm normal to the film": {"r²SCAN+rVV10": -28.7, "PBEsol": -47.6, "LDA": -26.0, "methods_agree_on_the_sign": "yes"}, "the gap, in eV": {"r²SCAN+rVV10": 0.05, "PBEsol": 0.03, "LDA": 0.04, "HSE06": 0.06, "dielectric-dependent hybrid": 0.05, "methods_agree_on_the_sign": "yes"}}, "wholly_in_r²SCAN+rVV10": {"method": "The same structure and force constants, with r²SCAN+rVV10's own optical permittivity and Born charges, from finite fields on a k-mesh of their own. In tests in PBEsol, such meshes made the optical permittivity 2 to 3% too low.", "static_permittivity_along_a_b_c": [56.7, 86.6, 43.4], "optical_permittivity_along_a_b_c": [5.04, 5.16, 5.11]}, "r²SCAN+rVV10_structure": {"cell_A": [[3.848, 3.856, 0.123], [3.788, -3.788, 0.0], [-0.06, -0.068, -7.699]], "fractional_positions": {"Sr": "0.0032 0.9982 0.4916; 0.9971 0.0026 0.0105; 0.4978 0.4991 0.0069", "La": "0.5052 0.4996 0.4889", "Ti": "0.0011 0.4999 0.7537; 0.5005 0.0000 0.7514; 0.5001 0.0004 0.2473", "Al": "0.9994 0.5000 0.2498", "O": "0.9896 0.4873 0.4985; 0.0065 0.5128 0.0018; 0.2157 0.2132 0.7534; 0.5062 0.0164 0.5005; 0.2579 0.2647 0.2515; 0.4935 0.9860 0.9988; 0.2919 0.7093 0.7326; 0.2411 0.7532 0.2626; 0.7100 0.2900 0.7550; 0.7847 0.7866 0.7442; 0.7584 0.2457 0.2431; 0.7402 0.7351 0.2578"}}, "notes_on_the_results": {"doubts": ["The dopants have one of several orientations to the film, the same at every strain. In the stress-free cell, PBEsol's permittivity is 110 normal to this plane, and 110 to 132 over the planes that are equivalent without dopants or distortions.", "In r²SCAN+rVV10, PBEsol and the LDA the cell is polar, so its permittivity may be a frozen ferroelectric's, and far from that at room temperature."]}, "run_times": ["a search with the learned potential PET-MAD, 2 runs (20 atoms): 73 to 79 s each on 16 vCPUs (AMD EPYC, Intel Xeon).", "PBEsol relaxation in VASP, 4 runs (20 atoms): 128 to 287 s each on 16 vCPUs (AMD EPYC, Intel Xeon).", "PBEsol forces on displaced atoms in VASP, 14 runs (20 atoms): 586 to 1,175 s each on 16 vCPUs (AMD EPYC, Intel Xeon).", "r²SCAN+rVV10 relaxation in VASP, 3 runs (20 atoms): 877 to 1,617 s each on 16 vCPUs (AMD EPYC, Intel Xeon).", "PBEsol permittivity and Born charges by perturbation theory in VASP, 3 runs (20 atoms): 465 to 952 s each on 16 vCPUs (AMD EPYC, Intel Xeon).", "r²SCAN+rVV10 forces on displaced atoms in VASP, 11 runs (20 atoms): 475 to 927 s each on 16 vCPUs (AMD EPYC, Intel Xeon).", "r²SCAN+rVV10 relaxation under constant forces in VASP, 2 runs (20 atoms): 1,101 to 1,138 s each on 16 vCPUs (AMD EPYC).", "r²SCAN+rVV10 levels on a fine mesh in VASP (20 atoms): 414 s on 16 vCPUs (AMD EPYC).", "PBEsol relaxation under constant forces in VASP, 2 runs (20 atoms): 247 to 284 s each on 16 vCPUs (AMD EPYC).", "PBEsol levels on a fine mesh in VASP, 3 runs (20 atoms): 118 to 130 s each on 16 vCPUs (AMD EPYC, Intel Xeon).", "LDA relaxation in VASP, 2 runs (20 atoms): 169 to 315 s each on 16 vCPUs (Intel Xeon).", "LDA forces on displaced atoms in VASP, 5 runs (20 atoms): 126 to 744 s each on 16 vCPUs (AMD EPYC, Intel Xeon).", "LDA permittivity and Born charges by perturbation theory in VASP (20 atoms): 649 s on 16 vCPUs (AMD EPYC).", "LDA relaxation under constant forces in VASP, 2 runs (20 atoms): 207 to 338 s each on 16 vCPUs (AMD EPYC).", "LDA levels on a fine mesh in VASP (20 atoms): 341 s on 16 vCPUs (AMD EPYC).", "HSE06 single point in VASP, 2 runs (20 atoms): 337 to 457 s each on 32 vCPUs (AMD EPYC).", "dielectric-dependent hybrid single point in VASP (20 atoms): 707 s on 32 vCPUs (AMD EPYC).", "r²SCAN+rVV10 permittivity and Born charges in finite fields in VASP (20 atoms): 2,722 s on 32 vCPUs (AMD EPYC)."]}